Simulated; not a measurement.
{"formula": "In2Te2S", "space_group": "C2/m", "property": "electronic permittivity and Born charges", "method": {"name": "HSE06 perturbation theory, with the ions held, on the structure from r²SCAN+rVV10", "program": "dft", "known_error": "In our tests of HSE06 on 19 crystals without moments, the electronic permittivity was typically 2% from the measured one, and at worst 35% too low."}, "notes": ["Those differ slightly, which adds to the error of any difference between the runs, and can by itself fail a check.", "The indices and the reflectance, at normal incidence, hold well below the gap and above the vibrations, and the polarisability is by Clausius and Mossotti's relation. A single permittivity is a mean over directions, and the single index and the reflectance follow from the mean electronic permittivity. The principal indices are listed lowest first, and the birefringence is their spread.", "Tensors have x along a and y in the plane of a and b, and a Born tensor is that of the atom at its site's listed position, with a row for each direction of the field. An element's sites are numbered in the structure's order.", "The values leave out spin–orbit coupling.", "The remaining notes are on the crystal's structure and ground state.", "The gap in r²SCAN+rVV10 is typically 20 to 30% too narrow, by our tests.", "With spin–orbit coupling a gap in r²SCAN+rVV10 is usually too narrow, so it needn't be nearer the real one than the gap without."], "caution": "Some of these results are doubtful; see the notes after them.", "values": {"electronic_permittivity": 6.38, "refractive_index": 2.53, "principal_refractive_indices": [2.368, 2.546, 2.653], "birefringence": 0.286, "reflectance_below_the_gap": 0.187, "electronic_polarisability_Å3_per_formula_unit": 26.6, "electronic_permittivity_tensor": [[5.79, 0, -0.36], [0, 7.04, 0], [-0.36, 0, 6.3]], "born_charges_e": [{"site": "In1", "mean": 2.81, "tensor": [[3.29, 0, -0.01], [0, 3.04, 0], [-0.32, 0, 2.1]]}, {"site": "In2", "mean": 2.58, "tensor": [[1.33, 0, -0.36], [0, 2.97, 0], [-0.15, 0, 3.43]]}, {"site": "Te1", "mean": -1.63, "tensor": [[-0.9, 0, 0.33], [0, -2.46, 0], [0.46, 0, -1.54]]}, {"site": "Te2", "mean": -1.66, "tensor": [[-1.4, 0, -0.17], [0, -2.48, 0], [0.01, 0, -1.11]]}, {"site": "S", "mean": -2.09, "tensor": [[-2.32, 0, 0.21], [0, -1.07, 0], [0, 0, -2.88]]}]}, "structure": {"cell": {"a": 15.414, "b": 4.317, "c": 11.884, "beta": 118.47}, "sites": [["In", "4i", 0.1514, 0, 0.0056], ["In", "4i", 0.2192, 0, 0.3619], ["Te", "4i", 0.1454, 0, 0.5438], ["Te", "4i", 0.3676, 0, 0.1578], ["S", "4i", 0.0816, 0, 0.1502]], "relaxed_in": "r²SCAN+rVV10", "starting_structure": "a calculated one from the Alexandria database"}, "ground_state": {"method": "r²SCAN+rVV10", "program": "dft", "energy_above_hull_meV_per_atom": 65, "magnetic_order": "none"}, "notes_on_the_results": {"notes": ["The field's k-mesh was a little too coarse. So HSE06's response is corrected by two thirds of the change that r²SCAN shows from that mesh to a converged one, since HSE06's electronic permittivity changed by about that share in our tests. Uncorrected, the mean electronic permittivity is 6.31.", "Light that passes straight through the layers has indices of 2.546 and 2.653, which differ by 0.108.", "Where the gap without exact exchange is narrow or closed, as it is here, HSE06's electronic permittivity can be far off.", "The structure's stability wasn't tested in HSE06. In r²SCAN+rVV10 a vibration at Γ is imaginary, at 31i cm⁻¹."]}, "run_times": {"this_property": ["HSE06 single point (10 atoms, 24 k-points): 22 s on 16 vCPUs (AMD EPYC).", "HSE06 DFPT permittivity and Born charges with their ground state, 2 runs (10 atoms): 18 min (24 k-points) and 24 min (54 k-points) on 32 vCPUs (AMD EPYC).", "r²SCAN DFPT permittivity and Born charges with their ground state, 2 runs (10 atoms): 75 s (24 k-points) and 1.9 min (54 k-points) on 16 vCPUs (AMD EPYC).", "r²SCAN DFPT permittivity and Born charges with their ground state (10 atoms, 54 k-points, 225-point k-mesh for the density and further k-points of its own for the field's response): 2.2 min on 16 vCPUs (AMD EPYC).", "Together these used 24 vCPU-hours."]}}